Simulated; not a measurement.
{"formula": "MgBi2", "space_group": "C2/m", "property": "plasma frequency and Fermi velocity", "method": {"name": "r²SCAN+rVV10", "program": "The DFT code and BoltzTraP2 26.3.1", "known_error": "In our tests on 28 metals, its plasma frequencies missed the measured ones by 13% in the median and were mostly too high, most of all in the magnets Fe and FeSn, at 1.7 and 2.6 times the measured."}, "notes": ["BoltzTraP2 interpolated the bands from 326 irreducible k-points. The sums over the Fermi surface are at 300 K, without spin–orbit coupling. The plasma frequency is Drude's, unscreened. All electrons are taken to have one mean free path λ, which isn't calculated. Correlations that make electrons heavier are left out."], "caution": "The crystal's structure or ground state is in some doubt; see the notes after the results.", "structure": {"cell": {"a": 11.635, "b": 3.388, "c": 9.862, "beta": 117.92}, "sites": [["Mg", "4i", 0.2116, 0, 0.1293], ["Bi", "4i", 0.1503, 0, 0.5685], ["Bi", "4i", 0.4819, 0, 0.154]], "relaxed_in": "r²SCAN+rVV10", "starting_structure": "a calculated one from the Materials Project"}, "values": {"plasma_frequency_eV": 5.69, "rms_fermi_velocity_1e5_m_per_s": 9.37, "resistivity_times_mean_free_path_1e-16_ohm_m2": 15.7, "lowest_plasma_frequency_eV": 2.94, "highest_plasma_frequency_eV": 8.0, "resistivity_times_mean_free_path_along_best_axis_1e-16_ohm_m2": 9.04, "resistivity_times_mean_free_path_along_worst_axis_1e-16_ohm_m2": 44.7}, "ground_state": {"method": "r²SCAN+rVV10", "program": "dft", "energy_above_hull_meV_per_atom": 125, "magnetic_order": "none"}, "notes_on_the_results": {"notes": ["The plasma frequency is 8.00 eV along b, 4.94 at 3° from a and 2.94 at 3° from the normal to the ab plane, with a root mean square of 5.69. On their own k-mesh, these sums have 0.40 states per eV and atom at the Fermi level.", "The resistivity times λ is 9.04 × 10⁻¹⁶ Ω m² along b, 17.2 at 2° from a and 44.7 at 2° from the normal to the ab plane, with a harmonic mean of 15.7.", "The remaining notes are on the crystal's structure and ground state.", "Another structure of this formula, one from the Materials Project in space group C2/m too but with its atoms arranged differently, lies 14 meV per atom below the crystal."]}, "run_times": {"this_property": ["r²SCAN+rVV10 single point with band energies, 3 runs (6 atoms, 288 k-points): from 8 s (bands at 128 k-points) to 12 s (bands at 320 k-points) on 16 vCPUs (AMD EPYC), summing to 31 s.", "BoltzTraP2, band interpolation and Boltzmann transport, 2 runs (6 atoms): 10 s (5 bands, 128 irreducible k-points) and 10 s (6 bands, 326 irreducible k-points) on 4 vCPUs (AMD EPYC).", "Together these used 9.6 vCPU-minutes."]}}